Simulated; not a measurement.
{"formula": "Sc6MgNi2", "space_group": "Immm", "property": "plasma frequency and Fermi velocity", "method": {"name": "r²SCAN", "program": "The DFT code and BoltzTraP2 26.3.1", "known_error": "In our tests on 28 metals, its plasma frequencies missed the measured ones by 13% in the median and were mostly too high, most of all in the magnets Fe and FeSn, at 1.7 and 2.6 times the measured."}, "notes": ["BoltzTraP2 interpolated the bands from 4913 irreducible k-points. The sums over the Fermi surface are at 300 K, without spin–orbit coupling. The plasma frequency is Drude's, unscreened. All electrons are taken to have one mean free path λ, which isn't calculated. Correlations that make electrons heavier are left out."], "values": {"plasma_frequency_eV": 1.45, "rms_fermi_velocity_1e5_m_per_s": 1.16, "resistivity_times_mean_free_path_1e-16_ohm_m2": 31.0, "lowest_plasma_frequency_eV": 1.28, "highest_plasma_frequency_eV": 1.69, "resistivity_times_mean_free_path_along_best_axis_1e-16_ohm_m2": 26.3, "resistivity_times_mean_free_path_along_worst_axis_1e-16_ohm_m2": 35.9}, "structure": {"cell": {"a": 8.807, "b": 8.989, "c": 9.4}, "sites": [["Sc", "8l", 0, 0.2101, 0.2336], ["Sc", "8m", 0.3005, 0, 0.3207], ["Sc", "8n", 0.2891, 0.1862, 0], ["Mg", "2a", 0, 0, 0], ["Mg", "2c", 0.5, 0.5, 0], ["Ni", "4g", 0, 0.3521, 0], ["Ni", "4j", 0.5, 0, 0.1248]], "relaxed_in": "r²SCAN", "starting_structure": "a calculated one from the Alexandria database"}, "ground_state": {"method": "r²SCAN", "program": "dft", "energy_above_hull_meV_per_atom": 26, "magnetic_order": "none"}, "notes_on_the_results": {"notes": ["The plasma frequency is 1.69 eV along a, 1.34 along b and 1.28 along c, with a root mean square of 1.45. On their own k-mesh, these sums have 1.23 states per eV and atom at the Fermi level.", "The resistivity times λ is 26.3 × 10⁻¹⁶ Ω m² along a, 32.4 along b and 35.9 along c, with a harmonic mean of 31.0."]}, "run_times": {"this_property": ["r²SCAN single point with band energies, 17 runs (18 atoms, 5×5×5 k-mesh): from 12 s (bands at 38 k-points) to 88 s (bands at 819 k-points) on 16 vCPUs (AMD EPYC), summing to 15 min.", "BoltzTraP2, band interpolation and Boltzmann transport, 5 runs (18 atoms, 12 bands): from 5 s (102 irreducible k-points) to 21 s (1,728 irreducible k-points) on 4 vCPUs (AMD EPYC), summing to 43 s.", "BoltzTraP2, band interpolation and Boltzmann transport (18 atoms, 12 bands, 4,913 irreducible k-points): 1.9 min on 32 vCPUs (AMD EPYC).", "Together these used 5.2 vCPU-hours."]}}